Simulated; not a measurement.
{"formula": "NaTa3N5", "space_group": "Cmcm", "property": "orbital make-up of the electronic states", "method": {"name": "r²SCAN, with Löwdin's projections of the states", "program": "our DFT code", "known_error": "In our tests on 61 crystals, our DFT code and VASP agreed within 0.05 eV on a centre and 1 point on a share nine times in ten, but another choice of orbitals often changes a share by 10 to 60% of itself, and typically moves a centre by 0.1 eV, or by 0.3 for an early metal's d and 0.7 for a metal's p."}, "notes": ["Our DFT code projects the states on free atoms' orbitals, made orthogonal by Löwdin's method, and our own script averages over energy, so counts and shares are approximate.", "A shell's centre is the mean energy of the middle 80% of its filled states, over all its element's atoms, and its marks are the means around their 10% and 90% points. Its count includes its share of the bonds, so a formally empty shell has one too.", "What a shell has below the lowest energy that is counted, as in the 2s bands of N, O and F, is left out, so its count can be short.", "Energies are from the Fermi level, and states are counted down to −12 eV. A shell may have gaps between its marks, so its centre is a mean and needn't be a level. Weight in a distant band can pull a mark far out, and the centre too.", "Densities of states are of both spins, and are converged to about 5%, except beside narrow peaks and in dips. Those at the Fermi level are averaged over about 0.1 eV, so beside a steep edge they take in its tail.", "The rest of the states lies in shells that aren't named, such as most elements' outer s, or in no orbital, as between the atoms. Most metals' empty p shells aren't projected on, so their neighbours' counts and shares take in part of that weight.", "These states are calculated without spin–orbit coupling, which would split Ta 5d."], "structure": {"cell": {"a": 4.003, "b": 10.2, "c": 10.366}, "sites": [["Na", "4c", 0, 0.0061, 0.25], ["Ta", "4c", 0, 0.2983, 0.25], ["Ta", "8f", 0, 0.3597, 0.547], ["N", "4c", 0, 0.7525, 0.25], ["N", "8f", 0, 0.1805, 0.0792], ["N", "8f", 0, 0.455, 0.1211]], "relaxed_in": "r²SCAN", "starting_structure": "a measured one from the Crystallography Open Database"}, "values": {"filled_shells": {"Ta 5d": {"electrons_per_atom": 2.7, "centre_eV": -5.68, "lower_mark_eV": -7.5, "upper_mark_eV": -1.9}, "N 2p": {"electrons_per_atom": 4.2, "centre_eV": -5.05, "lower_mark_eV": -7.3, "upper_mark_eV": -2.9}}, "states_at_the_fermi_level_per_eV_per_atom": 0.26, "mean_states_per_eV_per_atom_in_ranges_from_the_fermi_level": {"−1.5 to 0 eV": 0.074, "−0.3 to 0 eV": 0.23, "0 to 0.3 eV": 0.28, "0 to 1.5 eV": 0.38}, "shares_at_the_fermi_level_percent": {"Ta 5d": 75, "N 2p": 20, "the rest": 5}, "states_at_the_fermi_level_per_eV_per_atom_of_its_element": {"Ta 5d": 0.58, "N 2p": 0.091}}, "ground_state": {"method": "r²SCAN", "program": "our DFT code", "energy_above_hull_meV_per_atom": 42, "magnetic_order": "none"}, "notes_on_the_results": {"notes": ["Within 1.5 eV of the Fermi level the density of states, per eV and atom and averaged over about 0.1 eV, is highest (0.69) at +1.05 eV. Unaveraged, it is under 0.002, as in a gap or a very light band, from about −2.18 to −0.88 eV."]}, "run_times": {"this_property": ["Our DFT code, r²SCAN single point with density of states (18 atoms, 400 k-points, 2,268-point k-mesh for the density of states): 46 s on 16 vCPUs (AMD EPYC)."]}}